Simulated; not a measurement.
{"material": "amorphous SiO₂/largely crystalline HfO₂ with an oxide layer of 75% Be and 25% Ge", "family": "dipole layers between amorphous silica and largely crystalline hafnia", "design": {"dopant": "Be", "codopant": "Ge", "share": 25}, "added_cations_1e14_per_cm2": {"Be": 5.44, "Ge": 1.81}, "method": "Learned potentials made this structure. NEP89 quenched the two films, and PET-MAD relaxed them, and then, with every mass set to 25 u, melted the middle of the stack at 5000 K, held it at 3200 K for 4.5 ps, cooled it to 1400 K in 9 ps and then to 100 K, and relaxed it. r²SCAN at 500 eV (PAW, Γ point, dipole correction) then relaxed it for up to 12 steps, towards 0.12 eV/Å. Atoms tagged 0 stayed where the potentials put them, and those tagged 2 moved as one body. The undoped stacks' and crystalline oxides' values were calculated beforehand in the DFT code, with the same PAW files. A threshold shift is the vacuum step of a blank, which is the same stack with a layer of HfO₂, less this stack's.", "check_against_measurements": "This method missed its check: for six elements, differences between mean shifts were 0.32 V off, where 0.25 was allowed and predicting no change gives 0.44. That supports a large change's direction, and not its size. The other quantities are unchecked. No measured shift was compared for Be. No measured shift was compared for Ge.", "limits": "There is no silicon channel, gate metal or fixed charge, and the layer was put at the interface by hand. The potentials have no explicit long-range electrostatics. PET-MAD's energies favour large dipoles more than r²SCAN's do, so it probably exaggerates differences between layers. The slab's free faces can set its gap. The melt's height is fixed by an assumed volume for each oxide, which the added thickness mostly repeats.", "note": "This is one small glass. Its step scatters from glass to glass by 0.6 to 1.2 V, depending on the layer, so only the mean of many is a prediction. A state's shares are as the DFT code divides it among the atoms, and another division would give other shares.", "zero_of_the_shifts": "The blank only adds HfO₂ to HfO₂, which should shift nothing, yet its vacuum step lies 0.26 ± 0.05 V from that of the stack with no layer, for an unknown cause. So the zero of these shifts is unsure by about that much, and those from the blank were mostly more negative than the measured ones.", "threshold_shift_of_all_cells_V": {"mean": 0.095, "standard_error": 0.079, "cells": 124, "mean_from_the_stack_with_no_layer": 0.355}, "r2SCAN": {"vacuum_step_hafnia_less_silica_eV": -0.253, "slab_gap_eV": 4.373, "highest_filled_state_shares": {"Si": 0.0, "O": 0.95, "Hf": 0.05, "Ge": 0.0, "Be": 0.0}, "lowest_empty_state_shares": {"Si": 0.24, "O": 0.67, "Hf": 0.04, "Ge": 0.02, "Be": 0.02}, "threshold_shift_V": -1.348, "largest_force_left_eV_per_angstrom": 0.531, "dopants": {"Be": {"effective_coordination_number": 3.1, "oxygen_bond_angstrom": 1.564, "share_of_its_oxygens_on_Si": 0.5, "share_of_its_oxygens_on_Hf": 0.44}, "Ge": {"effective_coordination_number": 3.94, "oxygen_bond_angstrom": 1.749, "share_of_its_oxygens_on_Si": 0.25, "share_of_its_oxygens_on_Hf": 0.38}}, "Si_O_Si_bridges": 40, "oxygens_on_one_Si": 15, "O_O_bonds": 0}, "structure_from_the_learned_potentials": {"cell_angstrom": [10.5, 10.5, 28.0], "elements": "Si Si Si Si O Si O O O O O O O O Si O Si O O O O Si Si O Si O Si Si O Si O Si O O Si O O Si Si O Si O O O Si O Si O O O O O O O O Si O O O Si O O O O O O Si O O O Si O O O O Hf Hf Hf O O Hf O Hf O Hf O O Hf O O Hf Hf O O Hf Hf O O Hf Hf O O O O Hf O O Hf O Hf O O Hf O O O O O O O Hf O O O O Hf Hf O O O O O Hf Hf O O O O O O O O Hf Hf O Ge O Be Be O Be O O Be O O Be Be O O O Ge", "tags": "101101010100101010011001100100000010100100011100110111110010110101011110122222222111122111122121111111221112212121212212111211212211122212122222111111111111111111", "positions_angstrom": [[2.68, 9.822, 16.041], [0.029, 0.477, 6.289], [4.325, 1.12, 11.066], [1.393, 1.152, 9.982], [0.359, 4.674, 5.65], [6.894, 2.796, 10.949], [9.82, 3.483, 7.672], [7.068, 1.241, 11.056], [0.684, 6.24, 7.86], [9.692, 8.814, 14.28], [0.181, 1.954, 5.638], [3.672, 9.9, 7.941], [0.176, 7.494, 10.133], [10.15, 7.222, 5.661], [4.408, 3.941, 9.562], [7.643, 7.976, 5.739], [10.342, 6.141, 9.223], [6.54, 6.491, 7.537], [8.519, 3.264, 5.369], [4.814, 10.339, 10.226], [4.444, 7.224, 14.855], [5.299, 6.483, 8.549], [2.772, 0.63, 7.34], [4.706, 1.205, 12.589], [0.691, 9.25, 13.865], [7.267, 3.893, 7.591], [9.726, 9.904, 8.81], [1.784, 4.924, 11.063], [4.418, 3.445, 8.041], [9.18, 8.419, 6.166], [9.658, 9.838, 5.49], [4.358, 3.107, 6.47], [4.987, 6.878, 5.458], [2.139, 1.494, 8.568], [1.696, 4.207, 14.083], [1.559, 10.446, 6.498], [8.187, 7.897, 12.345], [0.732, 6.16, 6.23], [6.57, 6.749, 5.949], [5.094, 7.948, 9.223], [3.713, 6.039, 6.121], [9.44, 8.628, 7.785], [3.912, 6.239, 7.725], [5.147, 2.659, 10.401], [4.04, 9.175, 9.374], [2.219, 6.432, 11.385], [8.556, 4.02, 8.546], [9.779, 0.637, 7.734], [3.909, 10.346, 15.112], [2.686, 5.429, 14.208], [2.232, 6.563, 5.728], [0.383, 2.182, 10.644], [5.351, 5.263, 9.649], [1.131, 8.635, 12.392], [8.009, 3.328, 9.901], [1.554, 7.878, 11.023], [7.074, 5.351, 5.298], [8.817, 5.601, 8.869], [0.452, 4.363, 15.115], [9.993, 3.36, 6.061], [0.497, 4.928, 10.089], [2.715, 1.144, 10.963], [3.708, 4.437, 5.773], [0.588, 10.223, 9.696], [3.584, 1.677, 6.381], [1.171, 4.144, 12.396], [7.146, 3.866, 5.967], [3.01, 4.134, 10.336], [2.709, 8.654, 10.163], [8.534, 9.71, 9.915], [8.576, 7.656, 13.899], [5.812, 2.971, 5.736], [9.65, 3.071, 17.148], [0.839, 6.614, 22.649], [7.842, 6.613, 22.642], [4.342, 10.494, 21.171], [6.091, 2.659, 22.272], [7.841, 10.496, 21.173], [6.091, 4.13, 20.879], [9.593, 6.658, 20.686], [9.59, 2.659, 22.278], [3.14, 8.834, 17.242], [6.06, 1.753, 18.575], [7.754, 0.172, 19.055], [2.601, 7.168, 18.53], [6.092, 6.657, 20.686], [9.592, 4.13, 20.888], [7.313, 2.975, 14.139], [6.046, 6.059, 16.867], [0.916, 2.782, 18.767], [0.82, 4.198, 17.31], [7.842, 5.244, 21.169], [7.837, 3.807, 22.699], [0.922, 5.492, 18.939], [0.842, 5.246, 21.174], [7.965, 4.194, 17.463], [4.229, 2.755, 18.779], [7.901, 2.698, 18.844], [3.99, 1.655, 14.37], [2.497, 1.539, 18.51], [2.404, 2.756, 14.118], [9.064, 10.396, 12.076], [2.588, 1.41, 20.689], [2.59, 9.382, 20.888], [9.71, 1.494, 18.544], [9.495, 2.602, 12.915], [4.366, 0.193, 18.901], [0.839, 10.497, 21.174], [6.093, 1.407, 20.689], [6.17, 7.073, 18.666], [2.587, 6.661, 20.691], [2.628, 3.352, 16.937], [4.341, 5.245, 21.17], [4.408, 5.535, 19.04], [4.343, 6.611, 22.644], [5.805, 8.656, 17.142], [9.59, 9.381, 20.883], [4.342, 3.804, 22.697], [6.382, 0.776, 16.91], [6.092, 9.379, 20.882], [7.721, 9.885, 17.214], [8.027, 8.038, 18.269], [7.79, 5.559, 19.014], [0.841, 1.364, 22.649], [9.62, 5.661, 16.959], [9.716, 6.908, 18.579], [2.591, 2.658, 22.274], [2.151, 0.683, 16.716], [7.84, 9.055, 22.699], [0.838, 9.056, 22.7], [2.919, 6.01, 16.847], [6.092, 3.475, 17.283], [4.303, 4.339, 17.481], [2.59, 7.909, 22.276], [4.342, 9.054, 22.698], [0.841, 3.807, 22.702], [0.869, 0.324, 19.13], [7.841, 1.364, 22.648], [4.414, 8.032, 19.104], [4.34, 1.362, 22.643], [2.591, 4.131, 20.885], [9.59, 1.41, 20.692], [6.092, 7.907, 22.272], [9.59, 7.908, 22.272], [0.575, 0.387, 13.776], [9.437, 0.925, 13.468], [9.228, 6.252, 14.169], [9.488, 5.194, 15.221], [0.108, 2.941, 11.928], [7.346, 8.051, 15.004], [4.41, 9.286, 18.13], [1.72, 8.922, 15.051], [9.431, 0.242, 17.014], [8.236, 0.394, 10.894], [8.044, 1.124, 14.475], [6.843, 3.635, 12.286], [8.733, 8.969, 11.498], [3.254, 6.336, 15.28], [0.792, 8.003, 18.415], [8.106, 4.26, 15.355], [5.476, 2.819, 14.781], [5.84, 7.489, 15.758]]}, "structure_after_r2SCAN": {"cell_angstrom": [10.5, 10.5, 28.0], "elements": "Si Si Si Si O Si O O O O O O O O Si O Si O O O O Si Si O Si O Si Si O Si O Si O O Si O O Si Si O Si O O O Si O Si O O O O O O O O Si O O O Si O O O O O O Si O O O Si O O O O Hf Hf Hf O O Hf O Hf O Hf O O Hf O O Hf Hf O O Hf Hf O O Hf Hf O O O O Hf O O Hf O Hf O O Hf O O O O O O O Hf O O O O Hf Hf O O O O O Hf Hf O O O O O O O O Hf Hf O Ge O Be Be O Be O O Be O O Be Be O O O Ge", "tags": "101101010100101010011001100100000010100100011100110111110010110101011110122222222111122111122121111111221112212121212212111211212211122212122222111111111111111111", "positions_angstrom": [[3.319, 9.218, 15.616], [0.029, 0.477, 6.289], [4.34, 1.048, 11.186], [1.423, 1.085, 9.964], [0.359, 4.674, 5.65], [6.959, 2.698, 10.957], [9.82, 3.483, 7.672], [7.166, 1.147, 11.039], [0.684, 6.24, 7.86], [10.007, 8.313, 14.274], [0.181, 1.954, 5.638], [3.672, 9.9, 7.941], [0.218, 7.456, 10.096], [10.15, 7.222, 5.661], [4.5, 3.902, 9.566], [7.643, 7.976, 5.739], [10.346, 6.106, 9.218], [6.54, 6.491, 7.537], [8.519, 3.264, 5.369], [4.82, 10.3, 10.286], [4.828, 6.715, 14.564], [5.299, 6.483, 8.549], [2.772, 0.63, 7.34], [4.782, 1.269, 12.661], [0.914, 8.97, 13.842], [7.267, 3.893, 7.591], [9.726, 9.904, 8.81], [1.83, 4.83, 10.948], [4.418, 3.445, 8.041], [9.18, 8.419, 6.166], [9.658, 9.838, 5.49], [4.358, 3.107, 6.47], [4.987, 6.878, 5.458], [2.139, 1.494, 8.568], [2.044, 3.782, 13.731], [1.559, 10.446, 6.498], [8.723, 7.493, 12.106], [0.732, 6.16, 6.23], [6.57, 6.749, 5.949], [5.147, 7.964, 9.189], [3.713, 6.039, 6.121], [9.44, 8.628, 7.785], [3.912, 6.239, 7.725], [5.245, 2.642, 10.409], [4.081, 9.173, 9.362], [2.266, 6.333, 11.293], [8.556, 4.02, 8.546], [9.779, 0.637, 7.734], [4.371, 9.822, 14.545], [3.115, 4.929, 13.806], [2.232, 6.563, 5.728], [0.361, 2.084, 10.557], [5.383, 5.265, 9.642], [1.251, 8.573, 12.278], [8.021, 3.308, 9.893], [1.628, 7.787, 10.935], [7.074, 5.351, 5.298], [8.817, 5.601, 8.869], [0.936, 3.935, 14.883], [9.993, 3.36, 6.061], [0.514, 4.862, 10.021], [2.735, 1.066, 10.956], [3.708, 4.437, 5.773], [0.631, 10.157, 9.642], [3.584, 1.677, 6.381], [1.271, 3.956, 12.223], [7.146, 3.866, 5.967], [3.061, 4.056, 10.248], [2.749, 8.573, 10.071], [8.6, 9.615, 9.94], [9.019, 7.145, 13.651], [5.812, 2.971, 5.736], [10.416, 2.406, 16.806], [1.551, 5.886, 22.301], [8.554, 5.886, 22.294], [5.054, 9.767, 20.823], [6.803, 1.932, 21.924], [8.553, 9.769, 20.825], [6.803, 3.402, 20.531], [10.306, 5.931, 20.338], [10.302, 1.931, 21.93], [3.761, 8.271, 16.855], [6.772, 1.093, 18.257], [8.455, -0.555, 18.72], [3.211, 6.468, 18.209], [6.804, 5.93, 20.338], [10.304, 3.402, 20.54], [7.422, 2.682, 14.149], [6.474, 5.412, 16.445], [1.773, 2.085, 18.306], [1.576, 3.589, 16.935], [8.554, 4.517, 20.821], [8.549, 3.079, 22.351], [1.639, 4.821, 18.612], [1.554, 4.519, 20.826], [8.766, 3.498, 17.229], [4.861, 2.036, 18.204], [8.677, 1.958, 18.551], [3.998, 1.362, 14.62], [3.225, 0.718, 18.235], [2.543, 2.276, 13.641], [9.138, 10.164, 12.134], [3.3, 0.683, 20.341], [3.302, 8.655, 20.54], [10.449, 0.808, 18.168], [9.66, 2.362, 12.896], [5.04, -0.53, 18.61], [1.551, 9.769, 20.827], [6.805, 0.679, 20.341], [6.74, 6.32, 18.307], [3.3, 5.933, 20.343], [3.32, 2.762, 16.183], [5.053, 4.518, 20.822], [5.156, 4.784, 18.641], [5.055, 5.884, 22.296], [6.39, 7.995, 16.854], [10.302, 8.654, 20.535], [5.054, 3.077, 22.349], [6.971, 0.055, 16.651], [6.804, 8.651, 20.534], [8.353, 9.184, 16.893], [8.653, 7.328, 17.882], [8.467, 4.882, 18.696], [1.553, 0.637, 22.302], [10.279, 5.039, 16.708], [10.351, 6.274, 18.277], [3.303, 1.931, 21.927], [2.933, 0.207, 16.242], [8.552, 8.328, 22.351], [1.55, 8.329, 22.352], [3.451, 5.336, 16.507], [6.898, 2.833, 17.056], [5.039, 3.642, 16.944], [3.302, 7.182, 21.928], [5.054, 8.326, 22.35], [1.553, 3.079, 22.354], [1.574, -0.411, 18.752], [8.553, 0.636, 22.3], [5.018, 7.324, 18.75], [5.052, 0.635, 22.296], [3.303, 3.404, 20.538], [10.303, 0.682, 20.344], [6.804, 7.18, 21.924], [10.302, 7.18, 21.924], [0.687, 0.088, 13.902], [9.62, 0.714, 13.48], [9.715, 5.758, 13.9], [10.0, 4.716, 14.983], [0.154, 2.804, 11.85], [7.72, 7.43, 14.65], [5.057, 8.588, 17.772], [2.092, 8.51, 14.826], [10.043, -0.396, 16.648], [8.238, 0.186, 11.011], [8.181, 0.882, 14.427], [6.984, 3.462, 12.345], [9.044, 8.761, 11.416], [3.715, 5.729, 14.951], [1.447, 7.347, 18.101], [8.619, 3.807, 15.175], [5.57, 2.62, 14.924], [6.259, 6.894, 15.434]]}, "run_times": ["melt and quench of 2 cells with the learned potential PET-MAD, 64 runs (162 atoms): 2,275 to 5,627 s each on 4 vCPUs (AMD EPYC, Intel Xeon).", "r²SCAN relaxation, 128 runs (162 atoms): 109 to 960 s each on 16 vCPUs (AMD EPYC, Intel Xeon).", "HSE06 single point, 4 runs (162 atoms): 334 to 816 s each on 16 vCPUs (AMD EPYC, Intel Xeon)."]}